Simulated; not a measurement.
{"formula": "Li4TaNb3O12", "space_group": "R3", "property": "doping limits", "method": {"name": "r²SCAN supercells of the charged native defects, at one k-point, corrected for their size, and set against HSE06's band edges, with the energies of some that come near setting a limit from a larger supercell of 220 atoms", "program": "VASP 6.6.1, with our DFT code for the band edges and the permittivity, and pydefect 0.10.1 for the correction", "known_error": "Where two crystals' limits differed by 0.75 eV or more, the one with the lower value had reached the higher measured carrier density in 26 of 26 p-type pairs, mostly against three oxides, and 36 of 47 n-type ones, and in wide gaps the limits can be too hopeful by 0.7 eV or more."}, "notes": ["A limit is the Fermi level at which the first of these native defects costs nothing, and says nothing of whether a dopant dissolves or is shallow.", "The remaining notes are on the crystal's structure and ground state.", "In a wide-gap oxide of Ti, V, Nb, Ta, Mo or W, the gap in r²SCAN is typically 0 to 15% below the measured edge of absorption, by our tests."], "caution": "Some of these results are doubtful; see the notes after them.", "values": {"host_band_gap_eV": 5.03, "p_type_limit_above_valence_band_eV": 2.22, "n_type_limit_below_conduction_band_eV": 0.53, "growth_for_these_limits": "the best for each doping", "are_only_lower_bounds": true}, "structure": {"cell": {"a": 5.137, "c": 27.725}, "sites": [["Li", "3a", 0, 0, 0], ["Li", "3a", 0, 0, 0.248], ["Li", "3a", 0, 0, 0.4984], ["Li", "3a", 0, 0, 0.7486], ["Ta", "3a", 0, 0, 0.3573], ["Nb", "3a", 0, 0, 0.1076], ["Nb", "3a", 0, 0, 0.6077], ["Nb", "3a", 0, 0, 0.8577], ["O", "9b", 0.0099, 0.3783, 0.4732], ["O", "9b", 0.0105, 0.6318, 0.723], ["O", "9b", 0.0101, 0.6316, 0.2232], ["O", "9b", 0.0108, 0.3799, 0.9732]], "relaxed_in": "r²SCAN", "starting_structure": "an ordered model of a disordered alloy, made by putting other elements into a structure from the Materials Project or the Crystallography Open Database and relaxing it with the learned potential PET-OMat"}, "ground_state": {"method": "r²SCAN", "program": "our DFT code", "energy_above_hull_meV_per_atom": 1, "magnetic_order": "none"}, "notes_on_the_results": {"notes": ["The limits are from vacancies of Li, Ta, Nb and O; interstitial Li, Ta, Nb and O; the antisites O on Li, O on Ta, O on Nb, Li on O, Ta on O, Ta on Li, Nb on O, Nb on Li, Li on Ta and Li on Nb. Of the sites of Li and O, only three each were calculated. Net charges are in brackets, with any spin. With its electrons paired, each is taken at its usual charges, or, if it has none, at growing charges of both signs, up to one that is too great for it, and beyond 4 only as far as its ions' full charges lead. Unpaired electrons are tried where one of those states has a level for them. A listed state needn't be the defect's stable one anywhere in the gap, and at a high charge may include carriers that the host traps beside it. The supercell has 80 atoms, and its images lie 10.3 Å apart. There, at one mean-value k-point, away from Γ, VASP relaxed 257 defect structures with PBEsol, and then, with r²SCAN, each defect's best at each charge that it held. A relaxation stops, often at its first step in the second functional, once it is predicted to gain under 4 meV more in the first or 8 meV in the second, and that gain is counted. One that runs out of steps may have up to 50 meV left. The size correction (after Kumagai and Oba) uses a static permittivity of 26 to 41 by axis.", "Aligned by the mean electrostatic potential, HSE06's valence-band top lies 0.72 eV below r²SCAN's, and its conduction-band bottom 0.37 eV above r²SCAN's, whose gap is 3.94 eV with the supercell's settings. These values leave out spin–orbit coupling, which narrows the ground state's gap by 0.05 eV. HSE06 can make a gap this wide too narrow, and both limits too hopeful. In our tests the limits were up to 0.7 eV too hopeful in main-group oxides and nitrides, and the gaps fell shortest in salts, while those of titanates and a tantalate were about right. The chemical potentials are bounded by the crystal's competing phases, calculated in our DFT code with r²SCAN at 0 K, and by O₂ at 1000 K and 1 bar, with free energies from CODATA and the NIST-JANAF tables. Any lower form of its own formula is ignored. These energies put the crystal 1 meV per atom above its competing phases of other formulas, which is within the functional's error, so it is taken as level with them, which narrows the chemical potentials' range or fixes them.", "With r²SCAN, VASP also relaxed the defects that come within 0.2 eV of setting a limit in a larger supercell, of 220 atoms whose images lie 13.6 Å apart, and corrected them likewise. That changed their energies by +0.19 eV for Ta on Li (4+), +0.44 eV for interstitial Ta (5+), +0.20 eV for Nb on Li (4+), +0.35 eV for interstitial Nb (5+), −0.02 eV for the Li vacancy (−), +0.24 eV for Li on Nb (4−) and +0.23 eV for Li on Ta (4−). The results include those changes, while the structures and the other defects' energies are the first cell's. The first cell alone gave a p-type limit of 2.26 eV and an n-type limit of 0.57 eV. In our tests, doubling the cell once more moved such defects' pinning levels by 0.03 eV on average, either way, and by 0.16 at most.", "p-type limit: 2.22 eV, counted from the valence-band top into the gap. With the Fermi level there, Ta on Li (4+) costs nothing. This is with chemical potentials, counted from the elements at 0 K, of −2.97 eV for Li, −8.46 eV for Ta, −7.71 eV for Nb and −1.10 eV for O, in equilibrium with O₂ gas at 1000 K and 1 bar, solid LiNbO₃ from the Materials Project, solid LiTaO₃ from the Materials Project and solid Li₃NbO₄ from the Materials Project.", "In that growth, with the Fermi level at the valence-band top, the formation energies, in the order in which the donors would pin it, are −8.86 eV for Ta on Li (4+), −10.49 eV for interstitial Ta (5+), −8.37 eV for Nb on Li (4+), −10.01 eV for interstitial Nb (5+), −2.00 eV for interstitial Li (+), −11.74 eV for Ta on O (7+), −5.01 eV for Li on O (3+), −11.22 eV for Nb on O (7+), −4.71 eV for Nb on Li (3+, spin 1/2), −3.11 eV for the O vacancy (2+), −8.52 eV for Ta on O (6+, spin 1/2), −8.06 eV for Nb on O (6+, spin 1/2), −4.58 eV for Ta on O (5+), −4.47 eV for Nb on O (5+), −1.09 eV for Ta on O (4+, spin 1/2), −0.97 eV for Nb on O (4+, spin 1/2), 0.19 eV for O on Li (3+), 0.86 eV for O on Li (2+, spin 1/2), 2.47 eV for Nb on O (3+), 2.52 eV for Ta on O (3+), 5.43 eV for O on Nb (3+, spin 2), 2.51 eV for O on Li (+), 6.02 eV for O on Nb (2+, spin 3/2), 6.63 eV for Nb on O (2+, spin 1/2), 7.00 eV for O on Ta (2+, spin 3/2), 7.03 eV for Ta on O (2+, spin 1/2), 4.14 eV for Li on O (+), 7.18 eV for O on Nb (+, spin 2), 8.10 eV for O on Ta (+, spin 1), 10.71 eV for Nb on O (+) and 10.85 eV for Ta on O (+, spin 1). Ta on Li (4+) has 6 O at 1.93 to 2.08 Å, where Li had 6 O at 2.04 to 2.26 Å.", "n-type limit: 0.53 eV, counted from the conduction-band bottom into the gap. With the Fermi level there, the Li vacancy (−) and Li on Nb (4−) cost nothing. This is with chemical potentials, counted from the elements at 0 K, of −1.88 eV for Li, −2.19 eV for Ta, −1.45 eV for Nb and −3.55 eV for O, in equilibrium with solid LiNbO₃ from the Materials Project, solid LiTaO₃ from the Materials Project and solid LiNbO₂ from the Materials Project.", "In that growth, with the Fermi level at the conduction-band bottom, the formation energies, in the order in which the acceptors would pin it, are −0.53 eV for the Li vacancy (−), −2.13 eV for Li on Nb (4−), −1.62 eV for Li on Ta (4−), −1.33 eV for the Nb vacancy (5−), −0.79 eV for the Ta vacancy (5−), 0.49 eV for O on Li (3−), 0.64 eV for interstitial O (2−), 1.88 eV for the Nb vacancy (4−, spin 1/2), 2.34 eV for the Ta vacancy (4−, spin 1/2), 3.38 eV for O on Nb (5−), 3.73 eV for O on Ta (5−), 5.36 eV for O on Nb (4−, spin 1/2), 2.89 eV for O on Li (2−, spin 1/2), 6.03 eV for O on Ta (4−, spin 1/2), 8.22 eV for O on Nb (3−), 8.57 eV for O on Ta (3−), 3.35 eV for interstitial O (−, spin 1/2), 4.64 eV for O on Li (−), 10.35 eV for O on Nb (2−, spin 1/2), 10.66 eV for O on Ta (2−, spin 1/2), 5.47 eV for Nb on O (−), 5.66 eV for Ta on O (−), 13.77 eV for O on Nb (−) and 14.06 eV for O on Ta (−). For a lower form of O on Ta (5−) there is only a rough estimate from PBEsol, by which it would pin the Fermi level later. Around the Li vacancy (−), its 6 nearest O (at first 2.04 to 2.26 Å away) move about 0.1 Å outwards.", "The O vacancy (3+), O on Ta (3+), O on Nb (4+) and Li on O (4+) are left out, since each doesn't hold that charge here, and takes electrons from the valence band or from distant atoms. Li on O (2+), the Li vacancy (2−), O on Li (4−), O on Ta (7−), O on Ta (6−), O on Nb (7−), O on Nb (6−), Li on O (−), Ta on O (3−), Ta on O (2−), Nb on O (3−) and Nb on O (2−) are left out, since each doesn't hold that charge here, and gives electrons to the conduction band or to distant atoms. Whether a defect holds a charge was tested only in PBEsol or r²SCAN, so a state that is left out might be held with the Fermi level between r²SCAN's band edge and HSE06's. Nb on Ta wasn't calculated, being neutral at the ions' usual charges. But such an added ion may take another charge, so a limit may be too hopeful. A hole or an electron in a wide orbital that is made of a band's own states is taken to move with that band's edge from r²SCAN to HSE06. The formation energies above include that change, which is 0.74 eV for Li on O (+) and 0.37 eV for Ta on O (2+, spin 1/2)."]}, "run_times": {"this_property": ["Our DFT code, r²SCAN single point (20 atoms, 49 k-points): 5 s on 4 vCPUs (AMD EPYC 9R45).", "Our DFT code, HSE06 single point with band energies (20 atoms, 32 k-points, bands at 6 k-points): 65 s on 16 vCPUs (AMD EPYC).", "Our DFT code, r²SCAN single point with band energies (20 atoms, 108 k-points, bands at 4 k-points): 17 s on 4 vCPUs (AMD EPYC).", "Our DFT code, r²SCAN DFPT Γ-point phonons, permittivity and Born charges with their ground state (20 atoms, 49 k-points, further k-points of its own for the field's response): 37 s on 16 vCPUs (AMD EPYC).", "pydefect, finite-size charge corrections, 328 runs: 2 to 4 s each on 4 vCPUs, summing to 12 min.", "Its runs, timed or not, include those on the perfect crystal, and any on an element, but not those behind its hull of competing phases."]}}